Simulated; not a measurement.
{"material": "amorphous Si₇₁Ca₂₉ oxynitride with 66% N", "nominal_atomic_percent": {"Ca": 12.69, "N": 37.12, "O": 19.13, "Si": 31.06}, "how_its_cells_were_made": "The learned potential PET-MAD-S 1.6 cooled 6 melts of about 100 atoms (starting temperature 3400 to 4100 K) at 74 to 91 K/ps, with its pressure corrected to DFT's, to 45% of their starting temperature, and then to 300 K in a few ps. VASP, in r²SCAN+rVV10 without spin, then relaxed each glass's atoms and volume at 0 K. Springs kept the hot anions from pairing. So fast a quench leaves more disorder than a real glass has, and the composition may really crystallise or unmix.", "cell": "Number 6 of 6. One cell's values scatter about the glass's.", "atoms_in_the_cell": {"Ca": 13, "N": 36, "O": 19, "Si": 30}, "structure": {"method": "A learned potential's quench, last relaxed in r²SCAN+rVV10 by our DFT code.", "cubic_cell_side_angstrom": 10.724, "positions_angstrom": {"Ca": [[5.77, 7.05, 0.44], [4.5, 9.7, 9.21], [2.71, 6.87, 7.04], [8.48, 4.44, 9.94], [1.35, 0.93, 4.2], [10.38, 3.66, 2.63], [10.62, 9.83, 6.73], [8.17, 6.36, 4.41], [4.78, 3.17, 5.65], [10.36, 5.08, 6.89], [2.27, 1.95, 0.41], [4.35, 6.02, 3.74], [6.86, 1.36, 7.45]], "N": [[3.99, 7.94, 2.12], [7.6, 0.55, 4.31], [8.76, 10.38, 9.85], [2.13, 0.27, 6.51], [2.2, 7.15, 4.57], [5.77, 10.17, 3.1], [0.26, 2.88, 6.23], [8.76, 9.36, 2.6], [6.09, 3.83, 7.47], [8.13, 5.69, 6.68], [1.33, 8.91, 2.4], [4.21, 8.96, 6.93], [6.33, 3.02, 0.7], [1.54, 6.74, 0.75], [9.92, 7.17, 2.67], [8.16, 3.3, 2.57], [5.73, 2.31, 3.53], [2.6, 2.85, 7.62], [9.15, 2.24, 0.12], [7.8, 3.03, 5.34], [3.25, 9.74, 4.31], [10.39, 5.07, 0.53], [2.74, 2.89, 4.74], [9.07, 7.77, 8.35], [0.27, 9.39, 4.56], [0.36, 8.96, 9.24], [5.03, 0.71, 5.78], [3.94, 4.0, 2.29], [6.51, 6.34, 8.88], [9.33, 7.74, 0.33], [0.82, 6.03, 8.79], [0.12, 1.33, 8.54], [4.92, 6.24, 6.45], [8.77, 3.26, 7.91], [2.58, 0.36, 9.27], [6.12, 0.78, 9.62]], "O": [[6.48, 9.12, 10.72], [0.51, 0.26, 0.2], [2.67, 9.07, 0.03], [10.35, 5.56, 4.7], [0.58, 7.68, 6.82], [7.44, 0.61, 1.38], [5.33, 8.0, 4.52], [6.37, 4.9, 4.07], [9.12, 1.0, 6.45], [1.61, 2.44, 2.4], [1.64, 4.87, 3.28], [3.95, 5.18, 8.62], [4.18, 2.76, 9.67], [7.18, 7.05, 2.12], [10.02, 1.68, 3.92], [6.91, 8.12, 6.73], [4.43, 1.51, 1.11], [2.08, 4.09, 10.11], [1.82, 5.02, 5.98]], "Si": [[1.91, 1.18, 7.93], [7.65, 6.97, 7.72], [8.78, 1.62, 4.9], [9.39, 8.78, 9.72], [7.18, 10.54, 10.53], [5.33, 7.87, 6.21], [4.56, 8.98, 3.38], [7.48, 10.4, 2.87], [5.47, 5.4, 7.83], [9.96, 0.98, 10.06], [1.84, 3.33, 6.09], [5.06, 2.81, 2.03], [9.97, 2.21, 7.35], [10.42, 8.84, 3.07], [1.51, 9.98, 10.0], [5.34, 1.98, 10.47], [3.19, 3.78, 8.91], [1.21, 5.81, 4.57], [10.55, 6.66, 1.14], [7.89, 2.36, 1.23], [5.86, 0.74, 4.31], [7.06, 3.47, 3.81], [1.83, 8.72, 4.11], [0.12, 7.47, 8.32], [8.52, 7.84, 1.82], [3.66, 10.32, 5.98], [2.43, 8.08, 1.38], [7.67, 4.05, 6.83], [1.09, 5.43, 10.34], [2.58, 3.51, 3.17]]}}, "density": {"method": "The volume that VASP's r²SCAN+rVV10 gave after the learned potential's quench.", "known_error": "It was 4% from the measured density (root mean square) in 45 oxide glasses and dense films.", "g_per_cm3": 2.92}, "thermal_conductivity": {"method": "Calculated by the harmonic theory of Allen and Feldman, in r²SCAN+rVV10 without spin, by our plane-wave PAW DFT code. That relaxed the cell's atoms again at its volume, to 0.003 eV/Å, and found its force constants by perturbation theory, at 500 eV and Γ. They were interpolated to 4×4×4 wavevectors, with the long-ranged forces of the Born charges. A mode's diffusivity sums its couplings to the others by the heat flux, and we gave that sum's delta function a Gaussian's standard deviation of 1.6 meV, which is four spacings of the lower half of the modes. The modes have Bose–Einstein statistics, and the structure is frozen at every temperature. Anharmonicity, the long free paths of sound waves, any electrons' heat and a film's interfaces are left out.", "known_error": "It usually reads low, and it failed its check on films. For about 55 bulk oxide glasses at room temperature, it gave a median 0.8 of the measured value, and 0.65 to 1.1 for eight in ten. About a quarter of those were measured as diffusivities, which we multiplied by our own heat capacities. For 19 oxide and nitride films the median was 0.8 too, but that range was 0.5 to 1.6, and it predicted the changes between one laboratory's films no better than assuming none. In–Zn and In–Ga–Zn oxides read 0.45 to 0.75, and no oxide of Hf or Zr could be checked. Other temperatures are nearly unchecked, and the cold values can be much lower still, as Si₃N₄'s was at 100 K.", "at_300_k_w_per_m_k": 0.996, "along_x_y_and_z_at_300_k_w_per_m_k": [1.15, 0.925, 0.915], "by_temperature_w_per_m_k": {"100 K": 0.429, "150 K": 0.642, "200 K": 0.797, "250 K": 0.911, "300 K": 0.996, "400 K": 1.11, "500 K": 1.18, "600 K": 1.22}}, "dielectric_response": {"method": "Perturbation theory in r²SCAN+rVV10 by our DFT code, on a shifted 2×2×2 mesh, with the ions' part from the harmonic modes at Γ. One soft mode can dominate that part in a cell.", "known_error": "These weren't themselves checked against measurements. In 356 oxide cells both constants were a median 2% above those of a method in VASP, whose static constant erred by about 25% against measured oxides. That one was 1.6 to 1.8 times too high for five of nine films with much La or Zr, and only 0.4 to 0.6 of the four highest measured constants, those of Nb₂O₅, SrTa₂O₆, LaLuO₃ and a bismuth borate.", "electronic_dielectric_constant": 3.55, "static_dielectric_constant": 9.39, "mean_born_charges_e": {"Ca": 2.4, "N": -2.35, "O": -2.01, "Si": 3.06}}, "run_times": ["r²SCAN+rVV10 relaxation, perturbation theory with a field and Allen–Feldman sums in our DFT code (98 atoms): 361 s on 16 vCPUs (AMD EPYC)."]}